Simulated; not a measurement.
{"formula": "CuS2", "space_group": "Pa-3", "property": "surface energy and work function", "of": {"face": "(2 1 0)", "termination": "half a plane of S, with half a plane of Cu at 0.78 Å, half a plane of S at 1.57 Å and S at 1.82 Å beneath it as cut"}, "method": {"name": "r²SCAN on a slab", "program": "dft", "known_error": "In our r²SCAN tests, work functions were 0.2 eV too low on average and up to 0.7 (37 faces of 16 crystals), and five elements' mean surface energies within 21% of measurement; compounds' are untested."}, "notes": ["The surface stress is rough: in our test on one face of a metal, it went from 0.8 to 1.9 N/m with the mesh and the thickness.", "The cut isn't flat, but goes round some atoms.", "The cut breaks 16.0 Cu–S (2.45 Å) bonds per nm², for the two new faces together.", "The slab is bare and stoichiometric. A learned potential (PET-OMat) chose its cut and starting positions, from which r²SCAN relaxed it. A reconstruction may have been missed, and no other thickness was tried.", "The remaining notes are on the crystal's structure and ground state.", "The measured crystal that matches it was made under high pressure, and may be only metastable at normal pressure."], "values": {"surface_energy_J_per_m2": 0.43, "work_function_eV": 5.4, "tensile_surface_stress_averaged_over_directions_N_per_m": 1.2, "outer_atoms_move_out_from_slab_middle_A": {"S": 0.1}}, "structure": {"cell": {"a": 5.785}, "sites": [["Cu", "4a", 0, 0, 0], ["S", "8c", 0.3991, 0.3991, 0.3991]], "relaxed_in": "r²SCAN", "starting_structure": "a measured one from the Crystallography Open Database", "slab": {"atoms": 48, "thickness_A": 10.3, "surface_cell": {"a": 5.78, "b": 12.94, "gamma": 90.0}}}, "ground_state": {"method": "r²SCAN", "program": "dft", "energy_above_hull_meV_per_atom": 10, "magnetic_order": "none"}, "run_times": {"this_property": ["The learned potential PET-OMat, first guess at the structure, which DFT may not use (12 atoms): 9 s on 4 vCPUs (AMD EPYC).", "The learned potential PET-OMat, screening and relaxations of candidate slabs, 4 runs: from 2.6 min (at most 112 atoms, 1 face) to 5.8 min (at most 193 atoms, 1 face) on 16 vCPUs (AMD EPYC), summing to 16 min.", "r²SCAN relaxation in a fixed cell, 3 runs (cell with vacuum, 5 steps): from 23 s (24 atoms, 49 k-points) to 62 s (48 atoms, 21 k-points) on 16 vCPUs (AMD EPYC), summing to 2.1 min.", "r²SCAN single point, 6 runs: from 15 s (12 atoms, 1,200 k-points) to 74 s (48 atoms, 50 k-points, cell with vacuum) on 16 vCPUs (AMD EPYC), summing to 3.5 min.", "Together these used 5.8 vCPU-hours.", "These runs were for 3 cuts of its faces together."]}}